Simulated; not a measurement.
{"step": "Mo(N(CH3)2)4* → Mo(CH3NCH2)(N(CH3)2)3* + H*", "face": "hexagonal MoSi₂(10-11)", "about": "Part of a network of reactions for the thermal atomic layer deposition of MoSi2 on itself. The slab was cut from the crystal at rev-vdW-DF2's lattice (a = 4.612, c = 6.600 Å), and is 6.8 Å thick, with its lowest 45% of atoms held and Si outermost. In rev-vdW-DF2 it had the lowest surface energy, by only 0.7%, of 24 endings of 6 low-index faces that aren't polar, each in its smallest cell, at chemical potentials midway between those of the film's equilibria with its two neighbouring solids. In rev-vdW-DF2's tests of this slab with Cl, CO and an adatom, a finer k-mesh than the energies' moved an energy of adsorption by up to 0.02 eV (1.5%), a wider cell (where the site was the same) by 0.02 eV (1.3%), and more held layers by 0.03 eV (2.0%), where the percentages are of those energies' mean size. The solid MoSi2 of a cycle's reactions is the usual form, against which this one's static energy is +0.028 eV an atom in rev-vdW-DF2. The film is taken to be this form of the crystal, though it may grow in another, or be amorphous.", "method": "Plane-wave PAW DFT in our DFT code. rev-vdW-DF2 made the structures and vibrations, from starts that learned potentials proposed, and r²SCAN+rVV10, optB88-vdW and RPBE are single points on those structures. optB88-vdW is close kin to rev-vdW-DF2, so their agreement shows little, and RPBE has no dispersion, so it binds large fragments too weakly. A star marks what is adsorbed. Each fragment is alone in its cell on a clean face, where a film that grows is crowded and rough. Energies are electronic, with no zero-point energy unless they say so. The slab is Mo30Si70, with its lowest 45 atoms held, in a cell of 1.78 nm² by 25 Å, with a dipole correction. Its k-mesh is 2×2 shifted for structures and 2×2 shifted for energies, which are extrapolated from a Gaussian smearing of 0.2 eV. Each energy had a search for lower electronic states. rev-vdW-DF2's also tested for a magnet, and the other methods have spin only where it found one. Wavenumbers are with the slab held still, so by the reduced mass the stretch of a bond to one of its atoms is too low, by up to about half where that atom is much the lighter. Reactants and products are each at their lowest found, and apart, from runs that aren't among those timed here. For a metal complex that any cycle doses, a whole silane, H2, O2, O3 and N2O, that is only among the forms in which it lands from the gas. Free molecules and solids were relaxed in rev-vdW-DF2 too, in cells and meshes of their own, and each method has one cutoff for them and the slab. Atoms count as bonded within 1.22 times the sum of their covalent radii plus 0.1 Å, and hollows of different stacking aren't told apart.", "search": "The learned potential PET-MAD began 18 scans and 40 guesses with the bonds half made, and refined the lowest, which it also tried at 24 other places. Another learned potential climbed from 32 copies of the lowest tops. DFT tried 2 of the lowest paths, and a lower one may exist. Moves between sites and conformers are taken to be faster than the step. One calculator jumped between all these structures, which is the likely cause of any warning on its trajectory's energy.", "known_errors": ["Against 15 barriers of small molecules on Ru, Rh, Ir and NiAl, derived from measurements (three are those of functionals that match molecular beams, one of them RPBE), the mean absolute error was 0.41 eV (46% of the mean size) in rev-vdW-DF2, 0.50 (55%) in r²SCAN+rVV10, 0.35 (39%) in optB88-vdW and 0.16 (18%) in RPBE. On average rev-vdW-DF2 put the 7 from the gas 0.56 eV (77%) too low, the 5 splittings on the surface 0.29 eV (31%) too low and the 3 recombinations 0.28 eV (22%) too high. In rev-vdW-DF2, 29 differences between them of over 0.2 eV (0.87 on average) were 58% off, and 86% had the right sign. So rev-vdW-DF2 missed our pass mark (0.2 eV and 25%, with differences under 50% off and 85% right in sign). RPBE met it. Trends between faces are barely tested. No measured case had a halogen, a precursor or a large ligand, or was on Mo or a silicide.", "In all 26 whole reactions that were checked against tabulated enthalpies (of metal halides, carbonyls and RuO₄), all four methods put the way from the gaseous precursor to the film too far uphill, by a mean 1.6 to 1.9 eV a molecule (47% to 57% of the mean size). Their spread doesn't show this error, and how it's shared among the steps is unknown.", "A random 162 steps were searched again on PET-MAD alone, about three times as hard and from another seed. In rev-vdW-DF2 its top was over 0.1 eV lower (about 14% of a typical barrier) in 24, and that much higher in 11. Only 10 of the lower ones were converged saddles that lead to the products, and those were at most 0.5 eV lower.", "As a test of the program alone, VASP made r²SCAN+rVV10 single points on the same structures for 1099 steps of smaller fragments without spin. Its barriers differed from our DFT code's by a mean 0.004 eV (0.6% of their mean size), and by at most 0.03."], "outcome": "The top is a saddle that was converged on DFT's forces, with a negative curvature along its mode. DFT relaxations from its two sides gave the structures before and after it. Those could stop at 0.05 eV/Å, so either may be a shelf and no true minimum.", "top_above_the_reactants_eV": {"rev-vdW-DF2": 1.08, "r²SCAN+rVV10": 1.26, "optB88-vdW": 0.97, "RPBE": 0.69, "range": "0.57 eV, 57% of their mean size (0.29 eV without RPBE)"}, "top_above_the_free_molecule_eV": {"rev-vdW-DF2": -1.43, "r²SCAN+rVV10": -1.63, "optB88-vdW": -1.52, "RPBE": 1.05, "range": "2.68 eV, 190% of their mean size (0.20 eV without RPBE)", "signs": "differ, but only by RPBE's"}, "reaction_energy_eV": {"rev-vdW-DF2": -0.44, "r²SCAN+rVV10": -0.62, "optB88-vdW": -0.39, "RPBE": -0.34, "range": "0.28 eV, 63% of their mean size (0.23 eV without RPBE)", "signs": "agree"}, "rates": {"about": "By transition-state theory, at kT/h over the highest in free energy of the top and the two sides, with no tunnelling, diffusion or count of equivalent paths. Where two fragments meet, a constant is per site, and is to be multiplied by both coverages. The adsorbate's atoms vibrate harmonically on a rigid slab, with imaginary modes and those under 50 cm⁻¹ raised to that, which understates the entropy of what is loosely bound.", "°C": [200, 300, 400], "forward": {"rev-vdW-DF2_zero_point_change_to_the_top_eV": -0.21, "rev-vdW-DF2_prefactor_over_the_top_at_300_°C_per_s": "1.5e+14", "log10_rate_constant_per_s": {"rev-vdW-DF2": [4.8, 6.6, 7.8], "r²SCAN+rVV10": [2.9, 4.9, 6.4], "optB88-vdW": [6.0, 7.5, 8.6], "RPBE": [8.9, 10.0, 10.7], "range": [6.0, 5.1, 4.3], "range_without_RPBE": [3.1, 2.6, 2.2]}}, "backward": {"rev-vdW-DF2_zero_point_change_to_the_top_eV": -0.09, "rev-vdW-DF2_prefactor_over_the_top_at_300_°C_per_s": "6.8e+14", "log10_rate_constant_per_s": {"rev-vdW-DF2": [-0.4, 2.3, 4.3], "r²SCAN+rVV10": [-4.3, -0.8, 1.6], "optB88-vdW": [1.2, 3.7, 5.5], "RPBE": [4.7, 6.6, 7.9], "range": [9.0, 7.4, 6.3], "range_without_RPBE": [5.5, 4.5, 3.9]}}, "from_the_gas": {"about": "Of an ideal gas that is trapped at every collision, and then either leaves or takes this step, on 15 sites a nm².", "collisions_per_site_and_s_at_10_Pa": [4900.0, 4400.0, 4100.0], "log10_chance_per_collision": {"rev-vdW-DF2": [0.0, 0.0, 0.0], "r²SCAN+rVV10": [0.0, 0.0, 0.0], "optB88-vdW": [0.0, 0.0, 0.0], "RPBE": [-19.7, -17.7, -16.3], "range": [19.7, 17.7, 16.3], "range_without_RPBE": [0.0, 0.0, 0.0]}}}, "in_rev-vdW-DF2": {"apart": {"Mo(N(CH3)2)4*": "Mo to 3 Si; N to 1 Si (×2)", "Mo(CH3NCH2)(N(CH3)2)3*": "Mo to 3 Si; C to 1 Si; N to 1 Si (×2)", "H*": "H to 1 Mo and 1 Si"}, "along_the_path": {"before": {"eV_against_the_top_on_the_structures_mesh": -0.49, "parting_C2–H5_Å": 1.11, "bonded": "Mo to 1 Si; N to 1 Si"}, "top": {"eV_against_the_top_on_the_structures_mesh": 0.0, "parting_C2–H5_Å": 1.71, "bonded": "Mo to 1 Si; H to 1 Si; N to 1 Si"}, "after": {"eV_against_the_top_on_the_structures_mesh": -0.01, "parting_C2–H5_Å": 2.06, "bonded": "Mo to 1 Si; H to 1 Si; N to 1 Si"}}, "at_the_top": {"bonds_to_the_slab_Å": {"Mo1–Si(s)": [2.42], "H5–Si(s)": [1.58], "N15–Si(s)": [1.93]}, "own_bonds_Å": {"Mo1–N6": 2.14, "C2–N6": 1.32, "N6–C7": 1.47, "Mo1–N15": 2.31, "C11–N15": 1.49, "N15–C16": 1.49, "Mo1–N24": 1.99, "C20–N24": 1.45, "N24–C25": 1.45, "Mo1–N33": 1.92, "C29–N33": 1.46, "N33–C34": 1.46}, "bader_charge_e": -0.44, "bader_charges_e": {"Mo1": 1.49, "C2": 0.53, "N6": -1.14, "C7": 0.32, "C11": 0.28, "N15": -1.31, "C16": 0.29, "C20": 0.32, "N24": -1.05, "C25": 0.33, "C29": 0.31, "N33": -1.02, "C34": 0.32}, "work_function_eV": {"clean": 5.08, "with_it": 3.49}, "largest_move_of_a_slab_atom_Å": 0.25, "wavenumbers_cm-1": "114i 43 54 63 73 100 104 111 120 127 143 148 153 160 182 208 214 215 226 229 246 251 257 269 301 305 313 323 336 343 373 383 406 453 482 511 530 560 561 601 798 864 893 924 933 941 992 1011 1030 1040 1049 1069 1070 1084 1090 1092 1096 1122 1129 1135 1188 1205 1217 1219 1306 1375 1378 1381 1387 1398 1402 1404 1408 1411 1413 1416 1420 1424 1427 1430 1434 1437 1440 1446 1449 1453 1460 1581 2858 2864 2877 2888 2902 2903 2907 2910 2924 2927 2938 2965 2967 2993 2994 3002 3006 3008 3015 3018 3044 3061 3107", "structure_Å": "Mo1 0.00 0.00 2.33; C2 0.46 -3.02 2.48; H3 0.21 -4.05 2.73; H4 1.52 -2.72 2.44; H5 0.61 -3.45 0.83; N6 -0.44 -2.07 2.61; C7 -1.82 -2.53 2.85; H8 -2.18 -2.11 3.80; H9 -1.86 -3.63 2.89; H10 -2.49 -2.20 2.04; C11 -0.31 3.08 2.32; H12 -1.26 2.81 1.86; H13 -0.05 4.11 2.02; H14 -0.41 3.05 3.42; N15 0.77 2.14 1.90; C16 2.01 2.60 2.59; H17 1.93 2.41 3.67; H18 2.89 2.09 2.19; H19 2.15 3.68 2.42; C20 3.03 -0.31 3.01; H21 3.13 0.06 1.99; H22 3.52 -1.30 3.06; H23 3.57 0.37 3.70; N24 1.63 -0.43 3.38; C25 1.49 -0.94 4.74; H26 1.81 -0.18 5.48; H27 2.13 -1.83 4.89; H28 0.45 -1.23 4.95; C29 -3.01 0.53 2.74; H30 -3.40 1.57 2.78; H31 -3.66 -0.09 3.39; H32 -3.09 0.18 1.70; N33 -1.64 0.50 3.21; C34 -1.55 0.83 4.63; H35 -0.51 0.91 4.96; H36 -2.05 1.80 4.82; H37 -2.06 0.07 5.24; Si(s) -0.55 -0.12 -0.03; Si(s) 1.12 -3.99 -0.56; Si(s) 1.04 2.26 0.00"}}, "notes": ["Whatever has over nine atoms other than H is in a wider cell than the rest. Each energy is taken against its own cell's clean slab.", "In RPBE the reactant lies above the free molecule at this structure, so that method's rates here mean little."], "run_times": ["a search for a fragment's poses with the learned potential PET-MAD (137 atoms): 2,575 s on 16 vCPUs (AMD EPYC).", "a search for a step's saddles with the learned potential PET-MAD (137 atoms): 4,087 s on 16 vCPUs (AMD EPYC).", "rev-vdW-DF2 search for a saddle and its ends in our DFT code, with the learned potential PET-MAD choosing the steps, 2 runs (137 atoms): 594 to 1,359 s each on 16 vCPUs (AMD EPYC).", "rev-vdW-DF2 relaxation of a slab in our DFT code (100 atoms): 159 s on 16 vCPUs (Intel Xeon).", "rev-vdW-DF2 single point on a slab in our DFT code, with a search for lower electronic states, 3 runs (100 to 137 atoms): 22 to 274 s each on 16 vCPUs (AMD EPYC).", "r²SCAN+rVV10 single point on a slab in our DFT code, with a search for lower electronic states, 2 runs (100 to 137 atoms): 117 to 144 s each on 16 vCPUs (AMD EPYC, Intel Xeon).", "optB88-vdW single point on a slab in our DFT code, with a search for lower electronic states, 2 runs (100 to 137 atoms): 34 to 54 s each on 16 vCPUs (AMD EPYC).", "RPBE single point on a slab in our DFT code, with a search for lower electronic states, 2 runs (100 to 137 atoms): 27 to 51 s each on 16 vCPUs (AMD EPYC).", "searches for saddles and their ends with a learned potential, and not DFT (137 atoms): 23 s on one shared H100.", "rev-vdW-DF2 force constants of an adsorbate by finite differences in our DFT code, 7 runs (137 atoms): 741 to 1,681 s each on 16 vCPUs (AMD EPYC, Intel Xeon)."]}